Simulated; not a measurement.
{"formula": "CuMgP2O7", "space_group": "P-1", "property": "band gap", "method": {"name": "HSE06, without phonons or spin–orbit coupling", "program": "dft", "known_error": "In our tests on nine magnetic oxides of copper, HSE06's gap was always wider than the measured one, by 1.4 eV on average."}, "notes": ["Whether the gap is direct is judged in the zone of the magnetic cell, which is twice as large as the crystal's primitive cell and folds its bands.", "Excitations within a partly filled d shell can absorb light far below this gap.", "The remaining notes are on the crystal's structure and ground state.", "r²SCAN can choose the wrong magnetic order, or give one to a crystal that really has none."], "caution": "The crystal's structure or ground state is in some doubt; see the notes after the results.", "values": {"band_gap_eV": 4.21, "gap_type": "indirect", "least_direct_gap_eV": 4.24, "sizes_of_the_largest_moments_within_atomic_spheres_μB": {"Cu": 0.79}}, "structure": {"cell": {"a": 5.335, "b": 6.338, "c": 7.427, "alpha": 81.4, "beta": 88.22, "gamma": 71.82}, "sites": [["Cu", "2i", 0.2262, 0.3403, 0.3194], ["Mg", "2i", 0.1686, 0.8422, 0.8544], ["P", "2i", 0.2703, 0.3026, 0.8781], ["P", "2i", 0.3228, 0.8099, 0.4107], ["O", "2i", 0.1009, 0.1513, 0.9283], ["O", "2i", 0.1024, 0.5485, 0.8217], ["O", "2i", 0.1484, 0.0458, 0.3309], ["O", "2i", 0.2023, 0.6298, 0.3903], ["O", "2i", 0.4046, 0.2282, 0.6928], ["O", "2i", 0.4074, 0.8045, 0.608], ["O", "2i", 0.4751, 0.2805, 0.0197]], "relaxed_in": "r²SCAN", "starting_structure": "a calculated one from the Materials Project"}, "ground_state": {"method": "r²SCAN", "program": "dft", "energy_above_hull_meV_per_atom": 0, "band_gap_eV": 1.73, "magnetic_order": "antiferromagnetic"}, "notes_on_the_results": {"notes": ["The remaining notes are on the crystal's structure and ground state.", "Learned potentials relaxed some other structures of this formula and put them higher, and DFT didn't calculate them, so one may still be lower."]}, "run_times": {"this_property": ["HSE06 single point with band energies (44 atoms, 18 k-points, bands at 6 k-points, spin-polarised): 64 s on 32 vCPUs (AMD EPYC)."]}}